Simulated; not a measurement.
{"formula": "Ti2GaN", "space_group": "P6_3/mmc", "property": "relaxed structure and ground state", "method": {"name": "BEEF-vdW", "program": "VASP 6.6.1", "in_general": "The crystal is relaxed with density functional theory in VASP, a plane-wave PAW code, using BEEF-vdW, a nonlocal van der Waals functional that was trained on molecules, solids and surfaces, with spin. DFT starts from a learned potential's guess (PET-MAD or PET-OMat) where that lies near the starting structure, and from the starting structure too where the guess goes far. A few collinear magnetic orders are tried wherever a moment survives, and the relaxation keeps the starting symmetry unless such an order lowers it. All this is at 0 K, for perfectly ordered crystals, without zero-point energy, spin–orbit coupling or a Hubbard U. VASP gives the energies, forces and stresses, and our own optimiser moves the atoms and the cell, with the stress corrected for the finite cutoff."}, "structure": {"cell": {"a": 3.015, "c": 13.362}, "sites": [["Ti", "4f", "1/3", "2/3", 0.5865], ["Ga", "2c", "1/3", "2/3", 0.25], ["N", "2a", 0, 0, 0]], "relaxed_in": "BEEF-vdW", "starting_structure": "a calculated one from the Materials Project", "before_relaxation": {"space_group": "P6_3/mmc", "cell": {"a": 3.001, "c": 13.27}, "sites": [["Ti", "4f", "1/3", "2/3", 0.5872], ["Ga", "2c", "1/3", "2/3", 0.25], ["N", "2a", 0, 0, 0]]}}, "values": {"volume_Å3_per_atom": 13.15, "density_g_per_cm3": 5.67, "formation_energy_eV_per_atom": -1.147, "band_gap_eV": 0.0, "magnetic_order": "none"}, "notes_on_the_results": {"notes": ["Relaxed Ti₂GaN: space group P6_3/mmc, 8 atoms in the primitive cell, 13.15 Å³ per atom, 5.67 g/cm³", "Neighbours: Ti has 3 N at 2.09 Å, 3 Ga at 2.79 Å and 9 Ti (3 at 2.89 and 6 at 3.02 Å). Ga has 6 Ti at 2.79 Å and 6 Ga at 3.02 Å [anticuboctahedron]. N has 6 Ti at 2.09 Å [NTi₆ octahedron].", "Formation energy: −1.147 eV per atom, from hcp Ti (space group P6_3/mmc), α-Ga (space group Cmce) and N₂ molecules.", "Magnetism: no moments. No lower state came from starting with parallel spins.", "Band gap (BEEF-vdW): none, so it is a metal. The density of states at the Fermi level, averaged over about 0.1 eV, is 0.43 per eV per atom."]}, "run_times": {"this_calculation": ["VASP, BEEF-vdW single point, 4 runs (8 atoms): from 46 s (363 k-points, light settings) to 80 s (363 k-points, spin-polarised, light settings) on 16 vCPUs, summing to 4.2 min.", "The learned potential PET-OMat, finite-difference Hessian to precondition DFT's relaxation, 2 runs (8 atoms): 10 to 12 s each on 4 vCPUs (Intel Xeon).", "VASP, BEEF-vdW relaxation, 2 runs (8 atoms): 2.7 min (300 k-points, 4 steps) and 2.9 min (507 k-points, 3 steps) on 16 vCPUs.", "VASP, BEEF-vdW single point with band energies (8 atoms, 507 k-points, bands at 114 k-points): 1.9 min on 16 vCPUs (AMD EPYC).", "Together these used 3.1 vCPU-hours."]}}